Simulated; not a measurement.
{"formula": "Ba2MnPd3As4", "space_group": "P-4m2", "property": "orbital make-up of the electronic states", "method": {"name": "r²SCAN, with Löwdin's projections of the states", "program": "our DFT code", "known_error": "In our tests on 61 crystals, our DFT code and VASP agreed within 0.05 eV on a centre and 1 point on a share nine times in ten, but another choice of orbitals often changes a share by 10 to 60% of itself, and typically moves a centre by 0.1 eV, or by 0.3 for an early metal's d and 0.7 for a metal's p."}, "notes": ["Our DFT code projects the states on free atoms' orbitals, made orthogonal by Löwdin's method, and our own script averages over energy, so counts and shares are approximate.", "A shell's centre is the mean energy of the middle 80% of its filled states, over all its element's atoms, and its marks are the means around their 10% and 90% points. Its count includes its share of the bonds, so a formally empty shell has one too.", "Energies are from the Fermi level, and states are counted down to −12 eV, or −17 for Ba 5p, As 4s and As 4p. A shell may have gaps between its marks, so its centre is a mean and needn't be a level. Weight in a distant band can pull a mark far out, and the centre too.", "Densities of states are of both spins, and are converged to about 5%, except beside narrow peaks and in dips. Those at the Fermi level are averaged over about 0.1 eV, so beside a steep edge they take in its tail.", "The rest of the states lies in shells that aren't named, such as most elements' outer s, or in no orbital, as between the atoms. Most metals' empty p shells aren't projected on, so their neighbours' counts and shares take in part of that weight.", "The empty d shell of Ba is projected on for the shares, and not for the counts.", "The d shell of Ba is wide enough to take in part of the neighbours' states, so its weight at the Fermi level can be too high.", "These states are calculated without spin–orbit coupling, which would split Ba 5p.", "The remaining notes are on the crystal's structure and ground state.", "r²SCAN can give a metal moments that are too large, or that the real one lacks, and can choose the wrong order."], "values": {"filled_shells": {"Ba 5p": {"electrons_per_atom": 6.0, "centre_eV": -13.28, "lower_mark_eV": -13.6, "upper_mark_eV": -11.8}, "Mn 3d": {"electrons_per_atom": 5.5, "centre_eV": -3.39, "lower_mark_eV": -4.4, "upper_mark_eV": -1.5}, "Pd 4d": {"electrons_per_atom": 9.3, "centre_eV": -3.12, "lower_mark_eV": -4.8, "upper_mark_eV": -1.4}, "As 4s": {"electrons_per_atom": 1.7, "centre_eV": -10.96, "lower_mark_eV": -12.6, "upper_mark_eV": -5.9}, "As 4p": {"electrons_per_atom": 4.0, "centre_eV": -3.12, "lower_mark_eV": -5.5, "upper_mark_eV": -0.6}}, "states_at_the_fermi_level_per_eV_per_atom": 0.4, "mean_states_per_eV_per_atom_in_ranges_from_the_fermi_level": {"−1.5 to 0 eV": 0.6, "−0.3 to 0 eV": 0.49, "0 to 0.3 eV": 0.28, "0 to 1.5 eV": 0.34}, "shares_at_the_fermi_level_percent": {"As 4p": 45, "Pd 4d": 27, "Ba 5d": 12, "Mn 3d": 7, "As 4s": 3, "the rest": 6}, "states_at_the_fermi_level_per_eV_per_atom_of_its_element": {"Ba 5d": 0.24, "Mn 3d": 0.29, "Pd 4d": 0.36, "As 4s": 0.027, "As 4p": 0.45}}, "structure": {"cell": {"a": 4.519, "c": 10.475}, "sites": [["Ba", "2g", 0, 0.5, 0.2561], ["Mn", "1a", 0, 0, 0], ["Pd", "1b", 0.5, 0.5, 0], ["Pd", "2g", 0, 0.5, 0.6125], ["As", "1c", 0.5, 0.5, 0.5], ["As", "1d", 0, 0, 0.5], ["As", "2g", 0, 0.5, 0.8706]], "relaxed_in": "r²SCAN", "starting_structure": "a calculated one from the Alexandria database"}, "ground_state": {"method": "r²SCAN", "program": "our DFT code", "energy_above_hull_meV_per_atom": 33, "magnetic_order": "antiferromagnetic"}, "notes_on_the_results": {"notes": ["Within 1.5 eV of the Fermi level the density of states, per eV and atom and averaged over about 0.1 eV, is highest (0.73) at −1.35 eV. Within 1.5 eV of the Fermi level it is lowest (0.26) at +0.95 eV."]}, "run_times": {"this_property": ["Our DFT code, r²SCAN single point with density of states, 2 runs (20 atoms, 192 k-points, 900-point k-mesh for the density of states, spin-polarised): 5.0 to 5.4 min each on 16 vCPUs (AMD EPYC).", "Of these, the runs added for the analysis of the shells (methods run: r²SCAN) used 86 vCPU-minutes.", "Of these, the runs added for the analysis of the Fermi level (methods run: r²SCAN) used 79 vCPU-minutes.", "A calculation may also rest on runs that weren't added for it."]}}